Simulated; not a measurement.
{"title": "The residual resistivity of RuAl (CsCl type) with Cl on sites of Ru, 2.8 for each 100 of all its sites, which is 6% of its Ru sites", "composition, at.%": {"Ru": 47.2, "Al": 50.0, "Cl": 2.8}, "the perfect crystal": "RuAl (CsCl type), Pm-3m (221)", "series": ["The residual resistivity of RuAl (CsCl type) with Cl on sites of Ru", "The residual resistivity of RuAl (CsCl type) with defects, about 3 for each 100 of all the crystal's sites", "The residual resistivity of aluminides with Cl on sites of the other element, about 3 for each 100 of all the crystal's sites"], "method": "The Kubo–Greenwood formula, summed by our own script on the levels and velocities of plane-wave PAW DFT in VASP 6.6.1, in r²SCAN, PBEsol and LDA, all on structures that PBEsol relaxed at 400 eV on 2×2×2 k-points. Each method has one self-consistent run on each cell, on 8 other inequivalent k-points, at 400 eV, with a Gaussian smearing of 0.1 eV and the PBE PAW datasets Al, Cl and Ru. The runs have no spin, and no moments were tried. A periodic cell conducts perfectly by itself, so each one's conductivity, as a mean over directions, was summed with an added scattering rate η of 0.1 to 0.5 eV (a Lorentzian's half width), and fitted to 1/(ρ + aη) + cη. The result is the cells' mean ρ, and the extrapolation is our own. The atoms are at rest, so it leaves out phonons, as well as grain boundaries, surfaces, spin–orbit coupling and localisation beyond the cell.", "structures found by": "Three supercells of different shapes each had 106 Ru and 106 Al sites. In each, 6 random Ru atoms were replaced by Cl. Each cell was shaken and relaxed on the learned potential PET-MAD, and PBEsol then relaxed its atoms and its cell. The disorder is frozen in, and wasn't annealed. We didn't calculate whether the crystal would hold so much, or would hold it in this form, so a real film may instead have other defects, clusters or a second phase.", "our tests": "We compared about 680 of our results with about 3 defects for each 100 sites, in PBEsol, with the dilute limit by another method and program, which they needn't match exactly. In hosts with ample carriers, about 530 defects with no spin gave a median of 0.99 times that limit, with four fifths between 0.78 and 1.22 times, and all between 0.3 and 2.5. Another 70 weak scatterers, whose limit is under 5 µΩ·cm, gave 0.8 to 2.3 times, and 34 that were run with spin 0.2 to 1.9. In semimetals and other hosts with few carriers, 46 gave 0.1 to 3.3 times. That leaves out the cases that we call unresolved and ten whose guests lay in another place, and no larger amount was compared. The functionals share these errors, so their spread is no bound on them.", "lab check": "This method narrowly passed its lab check on crystals. r²SCAN (or PBEsol, for three with moments) was off by a factor of 1.32 on average, where our limit for passing is 1.35, against the measured residual resistivities of 21 crystals with 2 to 26% of vacancies or solutes. It gave 0.6 to 1.3 times the measured value, but 3.5 times for one nitride whose perfect crystal is unstable. It put in the right order all ten pairs that differ only in amount, and whose measured values differ by over 20%. None had interstitials or exchanged atoms, and none was of NiAl, TiN, Ru, Mo, Rh or Ir.", "results": {"r²SCAN": {"the residual resistivity, in µΩ·cm": 44.3, "the same from each cell alone, µΩ·cm": [44.1, 45.3, 43.5], "the same from η of 0.2 to 0.6 eV, µΩ·cm": 45.6, "the same for the perfect crystal, which should give zero, µΩ·cm": 0.2, "states at the Fermi level, per eV and atom": 0.68, "the perfect crystal's states there": 0.78}, "PBEsol": {"the residual resistivity, in µΩ·cm": 43.4, "the same from each cell alone, µΩ·cm": [43.4, 44.4, 42.6], "the same from η of 0.2 to 0.6 eV, µΩ·cm": 44.5, "the same for the perfect crystal, which should give zero, µΩ·cm": 0.2, "states at the Fermi level, per eV and atom": 0.73, "the perfect crystal's states there": 0.81}, "LDA": {"the residual resistivity, in µΩ·cm": 43.3, "the same from each cell alone, µΩ·cm": [43.2, 44.2, 42.5], "the same from η of 0.2 to 0.6 eV, µΩ·cm": 44.4, "the same for the perfect crystal, which should give zero, µΩ·cm": 0.2, "states at the Fermi level, per eV and atom": 0.72, "the perfect crystal's states there": 0.81}}, "the methods' range, as % of their mean": 2, "the resistivity over the number of defects for each 100 of all the sites, µΩ·cm": {"r²SCAN": 16, "PBEsol": 15, "LDA": 15}, "the relaxed cells, in PBEsol": {"density, g/cm³": 7.7, "the perfect crystal's density, g/cm³": 8.06, "swelling over the perfect crystal with as many sites, % by volume (unsure by 0.5 points or more)": 1.6, "the largest principal strain of any cell against the perfect crystal, at equal volumes, % (unsure by up to 2 points)": 0.1, "rms move of the atoms from their sites, Å": 0.14, "shortest and typical distance from an atom of the first element to the nearest of the second, Å": {"Cl–Cl": [2.97, 5.51], "Cl–Ru": [2.49, 2.55], "Cl–Al": [2.33, 2.39], "Ru–Ru": [2.85, 2.94], "Ru–Al": [2.38, 2.52], "Al–Al": [2.72, 2.87]}}, "the first cell": {"vectors, Å": [[0.006, -11.975, 5.983], [2.988, -5.991, -11.969], [14.967, 2.992, 3.001]], "atoms, Å": [["Al", 4.42, -10.48, -7.56], ["Al", 4.48, -16.45, -4.51], ["Al", 4.36, -13.56, -4.38], ["Al", 4.49, -13.51, -1.48], ["Al", 4.29, -10.52, -4.34], ["Al", 4.49, -10.5, -1.52], ["Al", 4.31, -10.35, 1.33], ["Al", 4.41, -10.4, 4.52], ["Al", 4.48, -7.47, -7.47], ["Al", 4.42, -7.42, -4.41], ["Al", 4.54, -7.49, -1.55], ["Al", 4.49, -7.51, 1.44], ["Al", 4.58, -7.59, 4.34], ["Al", 4.47, -4.49, -7.47], ["Al", 4.46, -4.48, -4.46], ["Al", 4.51, -4.48, -1.49], ["Al", 4.51, -4.53, 1.45], ["Al", 7.6, -10.54, -7.68], ["Al", 4.39, -13.54, 1.43], ["Al", 4.49, -1.5, -1.44], ["Al", 4.49, -1.47, 1.45], ["Al", 7.42, -16.45, -4.53], ["Al", 7.66, -13.67, -4.3], ["Al", 7.48, -13.53, -1.46], ["Al", 7.76, -10.55, -4.21], ["Al", 7.52, -10.5, -1.5], ["Al", 7.67, -10.35, 1.32], ["Al", 7.57, -10.41, 4.55], ["Al", 7.48, -7.46, -7.53], ["Al", 7.62, -7.33, -4.4], ["Al", 7.48, -7.47, -1.54], ["Al", 7.5, -7.51, 1.44], ["Al", 7.46, -7.51, 4.48], ["Al", 10.48, -13.51, -4.49], ["Al", 7.34, -4.42, -7.39], ["Al", 7.53, -4.48, -4.47], ["Al", 7.49, -4.48, -1.51], ["Al", 7.48, -4.51, 1.46], ["Al", 7.45, -4.53, 4.49], ["Al", 7.6, -13.58, 1.44], ["Al", 7.52, -1.55, -1.47], ["Al", 7.53, -1.56, 1.42], ["Al", 10.53, -7.64, -7.38], ["Al", 7.59, -10.39, 7.34], ["Al", 10.55, -13.52, -1.44], ["Al", 10.47, -10.51, -4.48], ["Al", 10.5, -10.49, -1.5], ["Al", 10.48, -10.45, 1.48], ["Al", 10.48, -10.45, 4.49], ["Al", 10.49, -7.49, -4.5], ["Al", 10.55, -7.45, -1.52], ["Al", 10.46, -7.5, 1.52], ["Al", 10.49, -7.46, 4.47], ["Al", 13.45, -13.42, -4.51], ["Al", 10.72, -4.36, -7.27], ["Al", 10.55, -4.48, -4.46], ["Al", 10.53, -4.5, -1.49], ["Al", 10.42, -4.54, 1.49], ["Al", 10.44, -4.52, 4.49], ["Al", 10.5, -1.52, -4.48], ["Al", 10.48, -1.49, -1.47], ["Al", 10.42, -1.5, 1.51], ["Al", 13.45, -7.53, -7.49], ["Al", 10.42, 1.51, 1.52], ["Al", 13.47, -13.44, -1.5], ["Al", 13.46, -10.52, -4.49], ["Al", 13.46, -10.5, -1.48], ["Al", 13.47, -10.49, 1.51], ["Al", 13.45, -10.46, 4.53], ["Al", 13.5, -7.52, -4.5], ["Al", 13.47, -7.51, -1.48], ["Al", 13.48, -7.51, 1.51], ["Al", 13.47, -7.5, 4.49], ["Al", 13.49, -7.46, 7.47], ["Al", 13.48, -4.5, -7.48], ["Al", 13.49, -4.59, -4.53], ["Al", 13.39, -4.65, -1.39], ["Al", 13.48, -4.51, 1.49], ["Al", 13.44, -4.5, 4.45], ["Al", 16.45, -10.49, -4.49], ["Al", 13.42, -1.36, -4.56], ["Al", 13.27, -1.28, -1.28], ["Al", 13.43, -1.48, 1.52], ["Al", 13.31, -1.68, 4.34], ["Al", 13.47, 1.52, 1.52], ["Al", 16.31, -4.32, -7.63], ["Al", 16.45, -13.45, -1.53], ["Al", 16.45, -10.49, -1.48], ["Al", 16.42, -10.52, 1.54], ["Al", 1.48, -13.49, 1.5], ["Al", 16.39, -7.6, -4.42], ["Al", 16.45, -7.55, -1.45], ["Al", 1.45, -10.52, -1.49], ["Al", 1.47, -10.46, 1.46], ["Al", 1.49, -10.43, 4.49], ["Al", 16.38, -4.4, -4.38], ["Al", 16.5, -4.53, -1.43], ["Al", 1.42, -7.45, -1.54], ["Al", 1.49, -7.48, 1.45], ["Al", 4.43, -13.5, -7.56], ["Al", 16.46, -1.5, -4.49], ["Al", 1.62, -4.39, -4.36], ["Al", 1.48, -4.47, -1.48], ["Al", 1.57, -4.6, 1.4], ["Al", 1.48, -1.48, -1.46], ["Al", 4.56, -7.39, -10.56], ["Cl", 17.57, -5.98, -6.36], ["Cl", 6.31, -12.12, -5.59], ["Cl", 6.03, -11.62, 2.57], ["Cl", 6.34, -9.15, -5.59], ["Cl", 9.34, -5.64, -8.69], ["Cl", 14.59, -2.68, -2.58], ["Ru", 14.94, -3.02, 5.94], ["Ru", 17.95, -14.95, -2.98], ["Ru", 2.99, -14.94, -6.0], ["Ru", 2.95, -15.01, -2.96], ["Ru", 3.0, -11.97, -6.0], ["Ru", 2.95, -12.03, -2.93], ["Ru", 2.97, -12.0, 0.01], ["Ru", 2.95, -11.96, 2.97], ["Ru", 2.98, -9.0, -5.97], ["Ru", 2.97, -8.98, -2.95], ["Ru", 2.93, -8.93, -0.11], ["Ru", 2.98, -8.98, 2.96], ["Ru", 2.95, -5.98, -8.99], ["Ru", 3.01, -6.01, -5.98], ["Ru", 2.97, -5.97, -2.96], ["Ru", 3.02, -6.02, -0.07], ["Ru", 2.98, -5.98, 2.98], ["Ru", 2.95, -3.04, -5.99], ["Ru", 3.03, -2.93, -2.92], ["Ru", 2.98, -2.99, 0.02], ["Ru", 3.02, 0.05, -0.04], ["Ru", 5.97, -14.89, -5.97], ["Ru", 5.98, -14.99, -3.0], ["Ru", 6.01, -12.02, -2.99], ["Ru", 5.99, -11.96, 0.02], ["Ru", 5.99, -8.99, -9.01], ["Ru", 6.02, -9.01, -3.08], ["Ru", 5.99, -9.0, -0.07], ["Ru", 6.01, -9.09, 2.89], ["Ru", 5.97, -9.02, 5.97], ["Ru", 5.94, -6.01, -8.96], ["Ru", 6.0, -5.97, -5.97], ["Ru", 6.0, -5.98, -3.03], ["Ru", 6.0, -6.0, -0.04], ["Ru", 6.02, -6.08, 2.93], ["Ru", 5.96, -2.97, -5.92], ["Ru", 6.0, -2.98, -3.0], ["Ru", 5.99, -2.98, 0.0], ["Ru", 5.99, -2.99, 2.96], ["Ru", 6.0, 0.03, -0.03], ["Ru", 9.07, -15.13, -2.91], ["Ru", 8.9, -12.02, -5.96], ["Ru", 9.05, -12.1, -2.91], ["Ru", 9.01, -12.01, 0.01], ["Ru", 9.0, -11.97, 2.97], ["Ru", 8.89, -9.02, -5.97], ["Ru", 9.05, -8.94, -2.95], ["Ru", 9.05, -8.92, -0.08], ["Ru", 8.98, -8.99, 2.99], ["Ru", 9.03, -8.92, 5.96], ["Ru", 9.02, -5.97, -6.03], ["Ru", 9.06, -5.95, -2.98], ["Ru", 8.99, -6.0, -0.04], ["Ru", 8.96, -6.02, 2.98], ["Ru", 9.02, -3.04, -5.99], ["Ru", 9.04, -2.99, -2.97], ["Ru", 9.01, -3.03, -0.01], ["Ru", 8.94, -3.02, 2.99], ["Ru", 8.96, -0.01, -0.02], ["Ru", 11.99, -14.97, -3.0], ["Ru", 11.92, -11.99, -6.0], ["Ru", 11.96, -11.99, -2.99], ["Ru", 11.95, -11.95, -0.01], ["Ru", 11.95, -11.96, 3.0], ["Ru", 11.97, -9.04, -5.95], ["Ru", 11.99, -9.0, -3.0], ["Ru", 11.98, -8.99, 0.01], ["Ru", 11.98, -8.98, 3.0], ["Ru", 11.97, -8.96, 6.0], ["Ru", 11.89, -5.98, -8.94], ["Ru", 12.01, -6.04, -5.99], ["Ru", 12.03, -6.0, -3.0], ["Ru", 11.95, -6.03, 0.06], ["Ru", 11.97, -5.99, 2.98], ["Ru", 11.97, -5.99, 5.97], ["Ru", 12.1, -2.96, -5.9], ["Ru", 12.07, -2.97, -2.94], ["Ru", 11.96, -3.01, 0.03], ["Ru", 11.89, -3.07, 2.93], ["Ru", 11.88, 0.08, 0.09], ["Ru", 11.92, 0.0, 2.99], ["Ru", 14.91, -14.9, -3.06], ["Ru", 14.96, -11.97, -3.0], ["Ru", 14.97, -11.98, 0.01], ["Ru", 14.93, -12.03, 3.07], ["Ru", 14.95, -9.02, -5.99], ["Ru", 14.93, -9.04, -2.96], ["Ru", 14.95, -9.02, 0.01], ["Ru", 14.95, -9.02, 3.01], ["Ru", 14.98, -8.96, 6.0], ["Ru", 15.05, -6.0, -6.01], ["Ru", 15.0, -6.03, -2.97], ["Ru", 14.97, -6.01, -0.01], ["Ru", 14.95, -6.0, 2.98], ["Ru", 14.94, -5.98, 5.95], ["Ru", 14.97, -2.99, -5.99], ["Ru", 14.91, -2.95, -0.05], ["Ru", 14.95, -2.99, 2.96], ["Ru", 14.96, 0.02, 0.06], ["Ru", 14.92, 0.0, 3.08]]}, "run_times": ["relaxations with the learned potential PET-MAD, and not DFT, 4 runs (212 atoms): 30 to 62 s each on 4 vCPUs (AMD EPYC).", "PBEsol relaxation, in VASP, 6 runs (212 atoms): 563 to 4,837 s each on 32 vCPUs (AMD EPYC, Intel Xeon).", "r²SCAN single point with optical matrix elements, in VASP, 6 runs (212 atoms): 1,900 to 3,080 s each on 32 vCPUs (AMD EPYC, Intel Xeon).", "PBEsol single point with optical matrix elements, in VASP, 6 runs (212 atoms): 965 to 2,405 s each on 32 vCPUs (AMD EPYC, Intel Xeon).", "LDA single point with optical matrix elements, in VASP, 6 runs (212 atoms): 1,289 to 2,170 s each on 32 vCPUs (AMD EPYC)."]}